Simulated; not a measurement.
{"formula": "Sr6Sc2Al4O15", "space_group": "C2", "property": "point defect", "of": {"defect": "Al on Sc's site"}, "method": {"name": "r²SCAN supercell at one k-point, searched from several starting structures in PBEsol, relaxed in VASP, given its energies by single points in our DFT code, corrected for its size, and set against HSE06's band edges", "program": "VASP 6.6.1 for the supercells' structures, with our DFT code for their energies, our DFT code for the band edges and the permittivity, and pydefect 0.10.1 for the correction", "known_error": "This sort of defect wasn't checked systematically, but donors' levels deeper than 0.1 eV were 0.4 eV from measured ones on average, and anion vacancies' 0.6 eV, and localised holes were up to 0.8 eV too deep; formation energies were 0.5 eV off for Schottky and Frenkel pairs, nearly all in halides, and a like calculation of neutral oxygen vacancies was 0.8 eV off. All those tests but the oxygen vacancies' had VASP's energies for the supercells, and not our DFT code's. The cells weren't relaxed again in our DFT code, which would usually change the energies only slightly. A capture's relaxation and emission peak are more sensitive to that."}, "notes": ["Charges from +4 to −2 were calculated, in a supercell of 108 atoms whose images lie 11.7 Å apart. There, at one mean-value k-point, away from Γ, VASP relaxed 24 defect structures with PBEsol, and then, with r²SCAN, the best at each charge that the defect held. A relaxation stops, often at its first step in the second functional, once it is predicted to gain under 4 meV more in the first or 8 meV in the second, and that gain is counted. One that runs out of steps may have up to 50 meV left. The size correction (after Kumagai and Oba) uses a static permittivity of 13.2 to 18.2 by axis.", "The remaining notes are on the crystal's structure and ground state.", "The gap in r²SCAN is typically 20 to 30% too narrow, by our tests."], "values": {"host_band_gap_eV": 5.78, "stable_charges": [2, 1, 0, -2], "further_charges_may_be_stable": true, "transition_levels": [{"charges": "+2/+1", "above_valence_band_eV": null, "below_conduction_band_eV": null}, {"charges": "+1/0", "above_valence_band_eV": 1.05, "below_conduction_band_eV": 4.73, "kind": "hole localised at the defect"}, {"charges": "0/-2", "above_valence_band_eV": 5.31, "below_conduction_band_eV": 0.47}], "formation_energy_with_fermi_level_at_valence_band_top_eV": {"+2": null, "+1": -0.33, "0": 0.72, "-1": 6.33, "-2": 11.33}, "formation_energy_with_fermi_level_in_mid_gap_eV": 0.72, "growth_for_these_energies": {"favours_the_defect": "most", "chemical_potentials_from_elements_at_0_K_eV": {"Al": null, "Sc": null}, "in_equilibrium_with": null}, "opposite_growth": {"chemical_potentials_from_elements_at_0_K_eV": {"Al": -7.13, "Sc": -8.31}, "in_equilibrium_with": ["solid Sr₂ScAlO₅ (structure by analogy)"], "adds_to_formation_energy_eV": 0.16}, "unpaired_electrons": {"+2": null, "+1": 1, "0": 0, "-2": 0}, "capture_of_a_carrier": {"charge_before": 1, "captures": "electron", "zero_phonon_line_eV": 4.73, "relaxation_energy_eV": 1.36, "mean_phonon_energy_meV": 60, "huang_rhys_factor": 22.7, "classical_barrier_to_nonradiative_capture_eV": 2.1, "emission_peak_if_radiative_eV": 3.37, "emission_width_at_300_K_eV": 0.74}}, "structure": {"cell": {"a": 17.215, "b": 5.626, "c": 7.559, "beta": 91.33}, "sites": [["Sr", "2a", 0, 0, 0], ["Sr", "2b", 0, 0.9401, 0.5], ["Sr", "4c", 0.1621, 0.5464, 0.9722], ["Sr", "4c", 0.1736, 0.5268, 0.4983], ["Sc", "4c", 0.1583, 0.0263, 0.2489], ["Al", "4c", 0.0153, 0.5007, 0.2283], ["Al", "4c", 0.1923, 0.0352, 0.7552], ["O", "2a", 0, 0.4846, 0], ["O", "4c", 0.0549, 0.2225, 0.2779], ["O", "4c", 0.0707, 0.6064, 0.6894], ["O", "4c", 0.0874, 0.7222, 0.2537], ["O", "4c", 0.1401, 0.03, 0.9535], ["O", "4c", 0.1616, 0.0296, 0.5303], ["O", "4c", 0.2383, 0.3012, 0.2278], ["O", "4c", 0.2472, 0.3006, 0.7664]], "relaxed_in": "r²SCAN", "starting_structure": "a guess, made by putting other elements into another crystal's structure, and relaxing or resizing it with learned potentials"}, "ground_state": {"method": "r²SCAN", "program": "our DFT code", "energy_above_hull_meV_per_atom": 0, "magnetic_order": "none"}, "notes_on_the_results": {"notes": ["Aligned by the mean electrostatic potential, HSE06's valence-band top lies 0.77 eV below r²SCAN's, and its conduction-band bottom 0.20 eV above r²SCAN's, whose gap is 4.81 eV with the supercell's settings. Unless it is said below, a deep level stays put while those edges move, so its depth changes by that edge's shift.", "The formation energies and levels are from single points in our DFT code with r²SCAN, at the same k-point, on the structures that VASP relaxed: the perfect cell's and the defect's at charges of +3, +2, +1, 0, −1 and −2, and also as the trapped hole distorts it. The elements' energies are our DFT code's too, as the chemical potentials are. The structures, the spins, the orbitals that decide which states count and the relaxation that follows a capture are VASP's. So are r²SCAN's own gap and band edges above, and the energy by which the perfect crystal traps a carrier, which therefore compares only roughly with the energies here.", "The level (+2/+1) isn't settled, since if the localised hole comes out too deep, it comes out too near the valence band. At the level (+1/0) the hole is localised on a single O (one with 2 Al and 4 Sr neighbours). Its energy is taken from the orbital that it empties, in the distorted cell with that orbital filled, since r²SCAN would spread it out, and moves with the valence-band top from r²SCAN to HSE06. The level (0/−2) takes more than one electron at once (negative U), and there the charge −1 lies 0.30 eV higher.", "At a charge of 0, it has 6 O at 1.91 to 2.29 Å, where Sc had 6 O at 2.07 to 2.25 Å. At a charge of +2, it has 5 O at 1.76 to 2.19 Å, where Sc had 6 O at 2.07 to 2.25 Å (of which 1 O is now 2.87 Å away), and lies 0.6 Å off the site, and one O atom has moved 1.3 Å off its site, and two O have formed a bond of 1.52 Å. At a charge of −2, it has 5 O at 1.83 to 1.97 Å, where Sc had 6 O at 2.07 to 2.25 Å (of which 1 O is now 2.65 Å away), and lies 0.3 Å off the site, and one O atom has moved 1.3 Å towards the defect's site. At a charge of +1 the defect has the localised hole. 71% of its orbital is on one O, with 22% in all on two more O nearby. The first O's 2 bonds to Al, of 1.79 to 1.97 Å, lengthen by between 0.06 and 0.31 Å, and its 4 bonds to Sr, of 2.78 to 2.83 Å, lengthen by between 0.00 and 0.15 Å.", "At a charge of +1 the defect can capture an electron from the conduction-band bottom, which frees 4.73 eV. The atoms then move, by 3.2 amu^½ Å in mass-weighted distance, and give 1.36 eV to phonons, so the emission peaks at 3.37 eV. Of that relaxation, 0.39 eV is the correction for the cell's size, mostly for the ions' polarisation beyond it. The motion and its forces are only those within the cell. By the forces that set off that motion, the phonons' mean energy is 60 meV, and so the Huang–Rhys factor is 23. That makes the band 0.67 eV wide at half its height in the cold, and 0.74 eV at 300 K. The two states' parabolas cross 2.1 eV up, which is the classical barrier to capture without light. Any error in HSE06's gap passes into these energies. Stiff modes rule the phonons' mean energy, so the Huang–Rhys factor is a lower bound. The electron is taken from its band's edge, though by this method it first traps itself in this crystal, by perhaps 0.50 eV, which would lower the zero-phonon line by as much. In our tests in GaN, this method's emission peaks were 0.15 to 0.9 eV too low.", "A state at a charge of +3 isn't counted, since this method can't put a further, loosely held hole on the same footing as the trapped first one.", "By this method a hole also traps itself in the perfect crystal, by 0.85 eV, so no more than the rest of its depth binds it to the defect.", "O₂ is taken as no richer than at 1000 K and 1 bar, and all else is at 0 K. With the Fermi level near enough to the valence-band top, or less than 0.11 eV below the conduction-band bottom, its energy is below zero, so it would form until it had pushed the Fermi level back.", "By this method, the last electron at a charge of −2 is bound hardly more deeply, if at all, than one that traps itself in the perfect crystal, which gains perhaps 0.50 eV with its self-interaction avoided. So it may belong or pass to the host, and that charge may not be stable. An electron that might trap itself beside it wasn't sought. This Al has its usual valence at a charge of 0, so at −2 the last electrons may be trapped on the host's atoms beside it. This Al has no valence electron left to give once the defect's charge is 0, so at +2 the further holes are on the host's atoms. Only the nearest neighbours are listed, so longer bonds may be left out. HSE06 often makes so wide a gap too narrow, by a few tenths of an eV or, in the widest, by over 2 eV, so levels may lie further from one edge or both than is given, and one just inside the true gap may be missed. The edges' error also passes into the formation energies of charged states, and of those with a shallow or localised carrier.", "With two or more holes, this defect may have a lower structure than the search found, since the atoms around it can then bond or move in more ways than were tried. So the values that this is likeliest to change aren't given, and the others are for the structures that were found.", "A further or more stable competing phase may rule out the chemical potentials that this study found for its formation energies, so those potentials aren't given. The formation energies themselves would hardly change."]}, "run_times": {"this_property": ["Our DFT code, r²SCAN single point (27 atoms, 24 k-points): 25 s on 4 vCPUs (Intel Xeon).", "Our DFT code, HSE06 single point with band energies (27 atoms, 15 k-points, bands at 2 k-points): 97 s on 16 vCPUs (Intel Xeon).", "Our DFT code, r²SCAN single point with band energies (27 atoms, 50 k-points, bands at 4 k-points): 13 s on 16 vCPUs (Intel Xeon).", "Our DFT code, r²SCAN DFPT Γ-point phonons, permittivity and Born charges with their ground state (27 atoms, 24 k-points, further k-points of its own for the field's response): 82 s on 16 vCPUs (Intel Xeon).", "pydefect, finite-size charge corrections, 31 runs: 2 to 5 s each on 4 vCPUs, summing to 80 s.", "Our DFT code, r²SCAN single point, 8 runs (108 atoms, 1 k-point): from 55 s to 3.9 min (spin-polarised, charged cell) on 4 vCPUs (Intel Xeon), summing to 18 min.", "Our DFT code, r²SCAN single point with band energies (27 atoms, 50 k-points, bands at 14 k-points): 49 s on 4 vCPUs (Intel Xeon).", "Its runs, timed or not, include those on the perfect crystal, and any on an element, but not those behind its hull of competing phases."]}}